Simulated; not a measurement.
{"formula": "Tb3InS6", "space_group": "Pnnm", "property": "surface energy and band edges", "of": {"face": "(1 1 0)", "terminations": ["S, with TbS at 0.39 Å beneath it as cut", "In2S4, with S at 1.10 Å beneath it as cut"]}, "method": {"name": "r²SCAN on a slab", "program": "our DFT code"}, "notes": ["The cut breaks 12.2 Tb–S (2.73 to 3.05 Å) and 3.6 In–S (2.45 to 2.72 Å) bonds per nm², for the two new faces together.", "The slab's two sides differ, so its energy and stress are their means, and any pair of numbers is in the order of the terminations.", "The slab is bare and stoichiometric. A learned potential (PET-OMat) chose its cut.", "The remaining notes are on the crystal's structure and ground state.", "Tb is calculated as trivalent, with its 4f electrons held in the core, so their moment and levels are left out. Its PAW file is pslibrary's, regenerated with an added f projector that was set by agreement with VASP.", "The gap in r²SCAN is typically 20 to 30% too narrow, by our tests."], "caution": "Some of these results are doubtful; see the notes after them.", "values": {"mean_surface_energy_J_per_m2": null, "ionisation_energy_eV": null, "electron_affinity_eV": null}, "structure": {"cell": {"a": 13.525, "b": 16.493, "c": 3.856}, "sites": [["Tb", "4g", 0.2489, 0.1068, 0], ["Tb", "4g", 0.3106, 0.8539, 0], ["Tb", "4g", 0.4606, 0.2759, 0], ["In", "2a", 0, 0, 0], ["In", "2c", 0, 0.5, 0], ["S", "4g", 0.1122, 0.2536, 0], ["S", "4g", 0.1118, 0.8829, 0], ["S", "4g", 0.182, 0.7132, 0], ["S", "4g", 0.1917, 0.4796, 0], ["S", "4g", 0.4041, 0.5859, 0], ["S", "4g", 0.4798, 0.1046, 0]], "relaxed_in": "r²SCAN", "starting_structure": "a calculated one from the Materials Project", "slab": {"atoms": 80, "thickness_A": 20.9, "surface_cell": {"a": 3.86, "b": 21.33, "gamma": 90.0}}}, "ground_state": {"method": "r²SCAN", "program": "our DFT code", "energy_above_hull_meV_per_atom": 0, "magnetic_order_without_4f_moments": "none"}, "notes_on_the_results": {"notes": ["As cut, the slab has an electric field inside, from a polar cut or from charge that passes between its sides, and it wasn't relaxed. Another termination of this face needn't have one. Such a field tilts a slab's levels, and makes its energy depend on its thickness. So its figures are unreliable, and none is given as a value.", "The remaining notes are on the crystal's structure and ground state.", "The crystal's relaxation began in space group P2_12_12 with 40 atoms in the primitive cell, and ended within 0.03 Å of the higher symmetry of space group Pnnm."], "on_the_method": {"known_error": "None applies, since it gives no value."}}, "run_times": {"this_property": ["The learned potential PET-OMat, first guess at the structure, which DFT may not use (40 atoms): 9 s on 4 vCPUs (AMD EPYC).", "The learned potential PET-OMat, screening and relaxations of candidate slabs, 4 runs: from 2.2 min (at most 200 atoms, 1 face) to 9.2 min (at most 128 atoms, 10 faces) on 16 vCPUs, summing to 17 min.", "Our DFT code, r²SCAN relaxation in a fixed cell, 8 runs (cell with vacuum): from 17 s (40 atoms, 5 k-points, 5 steps) to 8.4 min (160 atoms, 6 k-points, 5 steps) on 16 vCPUs, summing to 18 min.", "Our DFT code, r²SCAN single point, 21 runs: from 14 s (40 atoms, 10 k-points, cell with vacuum) to 10 min (80 atoms, 45 k-points, cell with vacuum) on 16 vCPUs, summing to 38 min.", "Our DFT code, r²SCAN single point, 2 runs (40 atoms): 61 s (4 k-points, cell with vacuum) and 76 s (18 k-points) on 4 vCPUs (Intel Xeon).", "Our DFT code, r²SCAN single point with band energies, 5 runs: from 14 s (40 atoms, 24 k-points, bands at 1 k-point) to 7.7 min (160 atoms, 12 k-points, bands at 14 k-points, cell with vacuum) on 16 vCPUs, summing to 16 min.", "Our DFT code, r²SCAN single point with band energies (40 atoms, 10 k-points, bands at 1 k-point): 44 s on 4 vCPUs (Intel Xeon).", "Our DFT code, HSE06 single point with band energies (40 atoms, 10 k-points, bands at 2 k-points): 4.7 min on 32 vCPUs (Intel Xeon).", "Our DFT code, HSE06 single point, 3 runs (40 atoms, cell with vacuum): from 9.8 min (4 k-points) to 20 min (5 k-points) on 16 vCPUs, summing to 50 min.", "Our DFT code, HSE06 single point (80 atoms, 6 k-points, cell with vacuum): 2.7 h on 32 vCPUs (Intel Xeon).", "Together these used 126 vCPU-hours.", "These runs were for 5 cuts of its faces together."]}}